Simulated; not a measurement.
{"material": "Y on InGaP₂(110)", "family": "semiconductors under one contact", "design": {"semiconductor": "InGaP2", "face": "(110)", "contact": "Y"}, "name": "Y on InGaP₂(110)", "semiconductor": "InGaP2", "semiconductor_face": "(110)", "contact": "Y", "contact_structure": "hcp", "contact_space_group": "P6_3/mmc", "spin": "none, so any magnetic order is left out", "terminating_element": null, "segregated_element": null, "method": "Periodic cells of alternating semiconductor and contact, each with two interfaces and its own orientation of the contact, which takes the strain. The learned potential PET-MAD chose each cell's endings and arrangement. Our DFT code then relaxed all but the semiconductor's middle in r²SCAN (PAW, 480 eV). A barrier joins r²SCAN's Fermi level to the bulk's HSE06 band edges through the electrostatic potential in that middle, with spin–orbit coupling in the valence edge. It and the interface energy are means of the cell's two interfaces. The interface energy is against the bulk semiconductor and the strained contact, whose strain energy is the learned potential's, at the chemical potentials given, which are in the middle of any range that is left free, and against the pure element for any added atoms. That with no reservoir has each cell at the potentials that favour it least, of those that the two crystals allow with the difference between the two mixed elements held as given. A relaxation has settled once its forces are under 0.12 eV/Å and the next step promises under 0.03 eV, or once they are under 0.35 eV/Å and two steps have gained under 0.03 eV.", "check_against_measurements": {"summary": "The calculated electron barriers were compared with 84 published values, for cleanly laid metals and a few silicides on 16 semiconductors, and their difference between two semiconductors under one contact was 0.42 eV off (root mean square), or 0.38 eV without two partly finished cases. Diamond, SiC, GaN and ZnO were then set aside, as their barriers had been 0.6 to 1.2 eV off in separate checks of changing the contact, and on the other eleven it was 0.30 eV off, against 0.58 eV for predicting none, with barriers that were 0.16 eV too low on average, and nearly 0.4 eV on ZnS, ZnTe and CdTe. The difference between two contacts on one III–V crystal was worse than predicting none, and so was that between two nitrides or other such compounds on Si or Ge. On Ge, counting a later comparison, six of the seven contacts that were calculated under 0.35 eV measure 0.49 to 0.60. The ordered alloys, InAs, GaSb, AlSb, AlP, BP, BAs, BeTe, CdSe, the polar faces of CdS, compound contacts on any of these but Si and Ge, hole barriers, interface energies and the effect of changing the face are unchecked.", "properties": {"electron barrier": {"bar": "missed, with an error in a change of 0.42 eV, against a bar of 0.40 and 1.50 for predicting no change, once two partly finished cases are counted", "least_change_taken_as_resolved": "0.45 eV"}}, "failed": {"a barrier's change between two contacts on one III–V crystal": "an error in a change of 0.22 eV, against a bar of 0.40 and 0.17 for predicting no change", "a barrier's change between two nitrides or other such compounds on Si or Ge": "an error in a change of 0.36 eV, against a bar of 0.40 and 0.26 for predicting no change"}}, "notes": ["every interface is clean and at 0 K; the search lets the outer 3 to 4 Å of each crystal mix, which for a reactive metal can take up most or all of the contact, as that may be only 11 Å thick", "the search is short and can miss the lowest arrangement, and the barriers have no image lowering or band bending", "the k-mesh is shifted to leave out the zone's centre, so states at a band's very edge aren't sampled; a negative barrier means that the Fermi level lies in the band, and its size is rough", "VASP supplied the band edges' small steps from the k-mesh to the true extrema, and the spin–orbit shift", "the two mixed elements' chemical potentials differ as the energies of formation of InP and GaP do, or as nearly as the contact allows", "InGaP₂ is an ordered crystal, which stands for the alloy with equal parts"], "caution": "Some of these results are doubtful; see the notes after them.", "electron_barrier_eV": 0.74, "hole_barrier_eV": 0.99, "hse06_band_gap_eV": 1.73, "interface_energy_J_per_m2": -3.72, "interface_energy_with_no_reservoir_J_per_m2": -3.52, "values_are": "means over the cells", "cells_without_a_result": 0, "barrier_standard_error_eV": 0.14, "barrier_standard_error_is": "from the 0.14 eV by which such a contact's cells usually scatter", "chemical_potentials_against_the_elements_eV": {"In": -0.35, "Ga": -0.64, "P": -0.35, "Y": 0.0}, "cells": [{"contact_face": "(0001)", "contact_strains_percent": [2.8, -5.4], "area_angstrom2": 114.3, "formula": "Ga33In35P76Y51", "electron_barrier_eV": 0.74, "hole_barrier_eV": 0.99, "interface_energy_J_per_m2": -3.72, "k_mesh": [4, 2, 1], "largest_force_eV_per_angstrom": 0.053, "relaxation_settled": true, "thickest_mixed_layer_angstrom": 7.6, "contact_atoms": 51, "contact_atoms_over_3.6_angstrom_from_the_semiconductors": 5, "structure_from_the_learned_potential": {"lattice_angstrom": [[-8.004, 5.714, 0.0], [-4.002, -11.427, 0.0], [-1.038, 4.363, 42.059]], "species": ["Y", "Y", "Y", "Y", "Y", "Y", "Y", "Y", "Y", "P", "P", "P", "Y", "P", "P", "P", "Y", "Y", "Y", "Y", "Y", "Y", "Y", "P", "P", "P", "P", "P", "Y", "In", "Y", "In", "In", "Y", "Ga", "In", "In", "P", "P", "P", "P", "P", "Ga", "Ga", "Ga", "Ga", "Ga", "In", "In", "In", "In", "In", "P", "P", "P", "P", "P", "Ga", "P", "Ga", "P", "Ga", "P", "Ga", "P", "Ga", "P", "P", "In", "P", "In", "P", "In", "P", "In", "P", "In", "Ga", "P", "Ga", "P", "Ga", "P", "Ga", "P", "Ga", "P", "P", "In", "P", "In", "P", "In", "P", "In", "P", "In", "Ga", "P", "Ga", "P", "Ga", "P", "Ga", "P", "Ga", "P", "P", "In", "P", "In", "P", "In", "P", "In", "P", "In", "Ga", "P", "Ga", "P", "Ga", "P", "Ga", "P", "Ga", "P", "P", "P", "P", "In", "In", "In", "P", "P", "In", "In", "Ga", "Ga", "Ga", "Ga", "P", "P", "Ga", "P", "P", "Y", "Y", "Ga", "In", "P", "In", "In", "In", "Y", "Y", "Y", "P", "P", "P", "Y", "Y", "Y", "Y", "In", "Y", "P", "Y", "Ga", "P", "Y", "P", "P", "P", "P", "P", "Y", "Y", "Y", "Y", "Y", "Y", "Y", "Y", "Y", "Y", "Y", "Y", "Y", "Y", "Y", "Y", "Y", "Y", "Y"], "cartesian_positions_angstrom": [[-4.859, -10.316, -18.945], [-5.574, -6.976, -18.422], [-8.564, 0.098, -16.953], [-8.858, -5.435, -18.512], [-4.446, 2.469, -18.491], [-10.185, -2.316, -18.372], [-8.164, 3.656, -18.167], [-6.465, -2.59, -18.39], [-3.249, -4.133, -18.67], [-5.805, 0.182, -17.521], [-3.453, -6.182, -16.598], [-7.872, -7.09, -16.561], [-3.085, -0.475, -16.471], [-8.334, -3.186, -16.358], [-4.422, -2.884, -16.415], [-8.718, 4.058, -15.494], [-6.122, -5.008, -15.525], [-10.57, -5.536, -15.561], [-5.928, -8.616, -15.166], [-6.149, 2.234, -15.145], [-6.128, -1.41, -14.856], [-10.036, -1.847, -14.607], [-2.465, -3.732, -14.563], [-8.163, 0.342, -14.236], [-3.816, 0.875, -14.118], [-3.666, -9.565, -13.7], [-6.567, -6.691, -13.335], [-5.905, 4.302, -13.357], [-1.388, -0.237, -12.941], [-4.176, -5.909, -12.782], [-8.536, -4.885, -12.443], [-5.349, -3.093, -12.332], [-7.908, -1.453, -12.141], [-4.032, 2.735, -11.941], [-2.554, -2.679, -11.678], [-10.709, -2.408, -11.546], [-7.57, 3.395, -11.558], [-6.17, 1.647, -10.304], [-1.991, 1.354, -10.341], [-6.035, -4.48, -10.175], [-2.098, -4.348, -10.022], [-10.02, -4.406, -10.01], [-3.238, -0.663, -10.14], [-8.015, 0.108, -10.033], [-7.975, -6.105, -9.996], [-3.987, -5.783, -9.913], [-7.978, 5.67, -10.005], [-6.018, -2.913, -8.11], [-5.99, -8.687, -8.097], [-6.055, 2.834, -8.045], [-2.016, -2.865, -7.965], [-9.928, -2.822, -7.981], [-7.952, -1.228, -8.032], [-4.028, -1.303, -8.023], [-4.013, -7.081, -7.963], [-8.034, 4.44, -7.967], [-7.989, -7.107, -7.9], [-8.004, -5.714, -6.003], [-6.003, 1.308, -6.003], [-8.004, 0.0, -6.003], [-10.005, -4.406, -6.003], [-4.002, -5.714, -6.003], [-2.001, 1.308, -6.003], [-4.002, 0.0, -6.003], [-6.003, -4.406, -6.003], [0.0, 0.0, -6.003], [-2.001, -4.406, -6.003], [-8.004, -7.021, -4.002], [-6.003, 2.857, -4.002], [-8.004, -1.308, -4.002], [-10.005, -2.857, -4.002], [-4.002, -7.021, -4.002], [-6.003, -8.57, -4.002], [-4.002, -1.308, -4.002], [-6.003, -2.857, -4.002], [-8.004, 4.406, -4.002], [-2.001, -2.857, -4.002], [-8.004, -5.714, -2.001], [-6.003, 1.308, -2.001], [-8.004, 0.0, -2.001], [-10.005, -4.406, -2.001], [-4.002, -5.714, -2.001], [-2.001, 1.308, -2.001], [-4.002, 0.0, -2.001], [-6.003, -4.406, -2.001], [0.0, 0.0, -2.001], [-2.001, -4.406, -2.001], [-8.004, -7.021, 0.0], [-6.003, 2.857, 0.0], [-8.004, -1.308, 0.0], [-10.005, -2.857, 0.0], [-4.002, -7.021, 0.0], [-6.003, -8.57, 0.0], [-4.002, -1.308, 0.0], [-6.003, -2.857, 0.0], [-8.004, 4.406, 0.0], [-2.001, -2.857, 0.0], [-8.004, -5.714, 2.001], [-6.003, 1.308, 2.001], [-8.004, 0.0, 2.001], [-10.005, -4.406, 2.001], [-4.002, -5.714, 2.001], [-2.001, 1.308, 2.001], [-4.002, 0.0, 2.001], [-6.003, -4.406, 2.001], [0.0, 0.0, 2.001], [-2.001, -4.406, 2.001], [-8.004, -7.021, 4.002], [-6.003, 2.857, 4.002], [-8.004, -1.308, 4.002], [-10.005, -2.857, 4.002], [-4.002, -7.021, 4.002], [-6.003, -8.57, 4.002], [-4.002, -1.308, 4.002], [-6.003, -2.857, 4.002], [-8.004, 4.406, 4.002], [-2.001, -2.857, 4.002], [-8.004, -5.714, 6.003], [-6.003, 1.308, 6.003], [-8.004, 0.0, 6.003], [-10.005, -4.406, 6.003], [-4.002, -5.714, 6.003], [-2.001, 1.308, 6.003], [-4.002, 0.0, 6.003], [-6.003, -4.406, 6.003], [0.0, 0.0, 6.003], [-2.001, -4.406, 6.003], [-8.01, -7.032, 7.91], [-7.948, 4.294, 7.873], [-3.95, -1.361, 7.943], [-10.0, -2.756, 7.912], [-6.038, -2.764, 7.887], [-6.037, -8.62, 8.027], [-4.086, -6.996, 8.061], [-8.017, -1.173, 8.103], [-5.935, 2.762, 8.149], [-1.963, -3.002, 8.164], [-8.035, -5.728, 9.857], [-4.084, -0.147, 9.933], [-7.874, 5.504, 9.851], [-9.307, 1.448, 10.368], [-1.874, 1.081, 10.0], [-9.999, -4.303, 10.058], [-4.803, -6.037, 10.185], [-6.235, -4.181, 9.986], [-5.209, 1.835, 10.531], [-8.125, -2.12, 10.789], [-4.118, -8.659, 11.281], [-7.168, 0.778, 11.49], [-7.18, -7.57, 11.626], [-4.508, -1.439, 11.956], [-2.678, -5.95, 12.021], [-7.736, 3.688, 11.807], [-2.347, -2.848, 12.672], [-2.442, 0.357, 12.633], [-9.593, -5.501, 12.693], [-5.3, -4.09, 12.664], [-4.091, -9.998, 13.817], [-7.863, -3.398, 13.257], [-7.749, 1.62, 14.292], [-5.26, 2.431, 13.577], [-5.927, -7.457, 14.555], [-6.548, -0.927, 13.941], [-10.156, -2.373, 14.278], [-3.515, -1.618, 15.302], [-2.39, -4.936, 15.032], [-9.026, -6.798, 15.189], [-8.218, 4.284, 15.049], [-2.772, 1.101, 15.505], [-5.189, -4.332, 15.654], [-7.935, -4.378, 16.012], [-3.712, -7.107, 16.213], [-8.138, -1.386, 16.071], [-4.85, 0.671, 17.157], [-0.491, -1.957, 17.805], [-9.64, -4.081, 18.353], [-7.906, -8.242, 17.3], [-7.492, 1.276, 17.042], [-4.184, -9.581, 17.084], [-5.835, -1.918, 17.527], [-2.521, -0.202, 18.507], [-5.347, -5.946, 18.02], [-9.78, -1.316, 18.146], [-2.903, -3.542, 17.859], [-6.353, 4.843, 19.1], [-4.457, -2.301, 20.727], [-8.811, 2.405, 20.383], [-5.367, 1.192, 19.986], [-3.54, -5.556, 20.78], [-7.79, -0.851, 20.981], [-6.264, -8.436, 20.487], [-10.939, -3.335, 20.751], [-7.542, -4.468, 20.334], [-0.592, -0.449, 22.066], [-9.087, -7.56, 22.196]]}, "structure_relaxed_in_r2scan": {"lattice_angstrom": [[-8.004, 5.714, 0.0], [-4.002, -11.427, 0.0], [-1.025, 4.431, 42.025]], "species": ["Y", "Y", "Y", "Y", "Y", "Y", "Y", "Y", "Y", "P", "P", "P", "Y", "P", "P", "P", "Y", "Y", "Y", "Y", "Y", "Y", "Y", "P", "P", "P", "P", "P", "Y", "In", "Y", "In", "In", "Y", "Ga", "In", "In", "P", "P", "P", "P", "P", "Ga", "Ga", "Ga", "Ga", "Ga", "In", "In", "In", "In", "In", "P", "P", "P", "P", "P", "Ga", "P", "Ga", "P", "Ga", "P", "Ga", "P", "Ga", "P", "P", "In", "P", "In", "P", "In", "P", "In", "P", "In", "Ga", "P", "Ga", "P", "Ga", "P", "Ga", "P", "Ga", "P", "P", "In", "P", "In", "P", "In", "P", "In", "P", "In", "Ga", "P", "Ga", "P", "Ga", "P", "Ga", "P", "Ga", "P", "P", "In", "P", "In", "P", "In", "P", "In", "P", "In", "Ga", "P", "Ga", "P", "Ga", "P", "Ga", "P", "Ga", "P", "P", "P", "P", "In", "In", "In", "P", "P", "In", "In", "Ga", "Ga", "Ga", "Ga", "P", "P", "Ga", "P", "P", "Y", "Y", "Ga", "In", "P", "In", "In", "In", "Y", "Y", "Y", "P", "P", "P", "Y", "Y", "Y", "Y", "In", "Y", "P", "Y", "Ga", "P", "Y", "P", "P", "P", "P", "P", "Y", "Y", "Y", "Y", "Y", "Y", "Y", "Y", "Y", "Y", "Y", "Y", "Y", "Y", "Y", "Y", "Y", "Y", "Y"], "cartesian_positions_angstrom": [[-4.888, -10.371, -18.973], [-5.608, -7.022, -18.402], [-8.636, 0.003, -16.98], [-8.909, -5.472, -18.464], [-4.458, 2.402, -18.489], [-10.275, -2.39, -18.308], [-8.249, 3.559, -18.121], [-6.519, -2.588, -18.376], [-3.348, -4.209, -18.644], [-5.893, 0.188, -17.499], [-3.581, -6.268, -16.489], [-7.911, -7.141, -16.559], [-3.193, -0.434, -16.466], [-8.376, -3.22, -16.346], [-4.442, -2.856, -16.436], [-8.78, 4.243, -15.521], [-6.166, -4.972, -15.611], [-10.532, -5.544, -15.502], [-5.841, -8.557, -15.189], [-6.134, 2.245, -15.173], [-6.133, -1.409, -14.819], [-10.031, -1.874, -14.559], [-2.461, -3.713, -14.648], [-8.184, 0.35, -14.28], [-3.806, 0.924, -14.124], [-3.623, -9.573, -13.606], [-6.619, -6.667, -13.387], [-5.917, 4.271, -13.346], [-1.428, -0.191, -12.96], [-4.227, -5.853, -12.963], [-8.555, -4.882, -12.421], [-5.298, -3.085, -12.358], [-7.934, -1.464, -12.154], [-4.019, 2.759, -11.934], [-2.487, -2.697, -11.701], [-10.803, -2.309, -11.464], [-7.595, 3.467, -11.506], [-6.194, 1.678, -10.332], [-1.973, 1.374, -10.32], [-5.986, -4.505, -10.207], [-2.102, -4.37, -10.042], [-9.98, -4.335, -10.018], [-3.144, -0.686, -10.131], [-8.008, 0.103, -10.065], [-7.947, -6.093, -9.971], [-3.972, -5.849, -9.917], [-7.936, 5.744, -9.998], [-6.004, -2.934, -8.14], [-5.99, -8.681, -8.088], [-6.058, 2.832, -8.063], [-2.014, -2.879, -7.984], [-9.915, -2.813, -7.968], [-7.936, -1.232, -8.038], [-4.023, -1.306, -8.03], [-4.009, -7.092, -7.924], [-8.036, 4.447, -7.973], [-7.989, -7.11, -7.888], [-8.004, -5.714, -6.003], [-6.003, 1.308, -6.003], [-8.004, 0.0, -6.003], [-10.005, -4.406, -6.003], [-4.002, -5.714, -6.003], [-2.001, 1.308, -6.003], [-4.002, 0.0, -6.003], [-6.003, -4.406, -6.003], [0.0, 0.0, -6.003], [-2.001, -4.406, -6.003], [-8.004, -7.021, -4.002], [-6.003, 2.857, -4.002], [-8.004, -1.308, -4.002], [-10.005, -2.857, -4.002], [-4.002, -7.021, -4.002], [-6.003, -8.57, -4.002], [-4.002, -1.308, -4.002], [-6.003, -2.857, -4.002], [-8.004, 4.406, -4.002], [-2.001, -2.857, -4.002], [-8.004, -5.714, -2.001], [-6.003, 1.308, -2.001], [-8.004, 0.0, -2.001], [-10.005, -4.406, -2.001], [-4.002, -5.714, -2.001], [-2.001, 1.308, -2.001], [-4.002, 0.0, -2.001], [-6.003, -4.406, -2.001], [0.0, 0.0, -2.001], [-2.001, -4.406, -2.001], [-8.004, -7.021, 0.0], [-6.003, 2.857, 0.0], [-8.004, -1.308, 0.0], [-10.005, -2.857, 0.0], [-4.002, -7.021, 0.0], [-6.003, -8.57, 0.0], [-4.002, -1.308, 0.0], [-6.003, -2.857, 0.0], [-8.004, 4.406, 0.0], [-2.001, -2.857, 0.0], [-8.004, -5.714, 2.001], [-6.003, 1.308, 2.001], [-8.004, 0.0, 2.001], [-10.005, -4.406, 2.001], [-4.002, -5.714, 2.001], [-2.001, 1.308, 2.001], [-4.002, 0.0, 2.001], [-6.003, -4.406, 2.001], [0.0, 0.0, 2.001], [-2.001, -4.406, 2.001], [-8.004, -7.021, 4.002], [-6.003, 2.857, 4.002], [-8.004, -1.308, 4.002], [-10.005, -2.857, 4.002], [-4.002, -7.021, 4.002], [-6.003, -8.57, 4.002], [-4.002, -1.308, 4.002], [-6.003, -2.857, 4.002], [-8.004, 4.406, 4.002], [-2.001, -2.857, 4.002], [-8.004, -5.714, 6.003], [-6.003, 1.308, 6.003], [-8.004, 0.0, 6.003], [-10.005, -4.406, 6.003], [-4.002, -5.714, 6.003], [-2.001, 1.308, 6.003], [-4.002, 0.0, 6.003], [-6.003, -4.406, 6.003], [0.0, 0.0, 6.003], [-2.001, -4.406, 6.003], [-8.018, -7.012, 7.921], [-7.968, 4.321, 7.892], [-3.942, -1.361, 7.953], [-10.005, -2.748, 7.904], [-6.032, -2.77, 7.907], [-6.03, -8.592, 8.008], [-4.076, -6.975, 8.059], [-8.009, -1.178, 8.097], [-5.956, 2.79, 8.117], [-1.957, -3.013, 8.179], [-8.033, -5.691, 9.874], [-4.067, -0.107, 9.927], [-7.883, 5.515, 9.9], [-9.247, 1.513, 10.412], [-1.876, 1.118, 9.984], [-10.028, -4.274, 10.052], [-4.841, -6.046, 10.204], [-6.23, -4.142, 10.038], [-5.264, 1.837, 10.443], [-8.216, -2.156, 10.773], [-4.143, -8.63, 11.314], [-7.135, 0.737, 11.496], [-7.154, -7.551, 11.599], [-4.512, -1.324, 12.02], [-2.686, -5.934, 12.025], [-7.763, 3.666, 11.869], [-2.358, -2.872, 12.694], [-2.295, 0.277, 12.576], [-9.621, -5.533, 12.653], [-5.311, -4.033, 12.737], [-4.075, -9.973, 13.87], [-7.912, -3.423, 13.274], [-7.782, 1.647, 14.368], [-5.261, 2.362, 13.545], [-5.937, -7.379, 14.582], [-6.61, -0.919, 13.915], [-10.168, -2.323, 14.282], [-3.466, -1.676, 15.294], [-2.405, -4.886, 15.088], [-9.038, -6.836, 15.168], [-8.158, 4.31, 15.112], [-2.763, 1.07, 15.466], [-5.266, -4.354, 15.67], [-7.999, -4.428, 16.036], [-3.707, -7.077, 16.216], [-8.149, -1.348, 16.056], [-4.829, 0.613, 17.128], [-0.453, -1.98, 17.838], [-9.69, -4.111, 18.343], [-7.91, -8.3, 17.249], [-7.445, 1.259, 17.08], [-4.221, -9.526, 17.112], [-5.814, -1.963, 17.434], [-2.514, -0.237, 18.437], [-5.293, -5.934, 18.034], [-9.745, -1.362, 18.141], [-2.814, -3.526, 17.888], [-6.322, 4.817, 19.111], [-4.428, -2.334, 20.72], [-8.738, 2.43, 20.432], [-5.35, 1.178, 19.942], [-3.484, -5.565, 20.769], [-7.743, -0.846, 21.002], [-6.288, -8.49, 20.458], [-10.983, -3.305, 20.723], [-7.559, -4.407, 20.275], [-0.695, -0.381, 21.933], [-9.082, -7.572, 22.176]]}}], "notes_on_the_results": {"notes": ["in cell 1 the two interfaces together are rich in the semiconductor's anions, as the search could choose among a face's endings and add atoms; a real contact with fewer to draw on could have another barrier", "in its cell the two crystals have mixed, so the interface isn't abrupt: the barrier there is that of the mixed layer found, and not of the contact's own crystal and face, and the interface energy includes the heat of that reaction, as far as this thin cell and short search let it go", "the search could add or remove atoms at the chemical potentials given, as if from a reservoir, and the interface energy includes what that gained; had the two crystals been their only source, with pure elements left over or the alloy's proportions shifted, the same cells would give −3.52 J/m², or less if those elements reacted in turn"]}, "run_times": ["structure search with the learned potential PET-MAD, 2 runs (187 to 195 atoms): 1,069 to 1,075 s each on 16 vCPUs (AMD EPYC).", "r²SCAN relaxation in our DFT code (195 atoms): 230 s on 60 vCPUs (Intel Xeon).", "r²SCAN single point in our DFT code (195 atoms): 449 s on 60 vCPUs (AMD EPYC)."]}